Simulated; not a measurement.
{"formula": "Hf4C2SbAs", "space_group": "P-6m2", "property": "optical response and colour of a metal", "method": {"name": "r²SCAN", "program": "dft", "known_error": "In our tests on 21 metals, its reflectance near 633 nm missed the measured one by 4 percentage points in the median, but by 19 to 28 in copper, TiN and AuAl₂, and in an earlier test by 38 in VN."}, "notes": ["The spectrum is that of independent particles, without local fields or spin–orbit coupling. The free electrons' damping isn't calculated, but taken as 0.1 eV. The transitions between bands are smeared by 0.1 eV, and their lifetimes, which would smooth peaks and dips, are left out.", "A reflectance is a flat surface's at normal incidence, and the colour is that of its mirror reflection in daylight. They and ε are means over polarisations. The film is free-standing and has that mean ε, and the sunlight is AM1.5G. The sphere is far smaller than the wavelength, and a value for a range is a mean over photon energy. The dip is the lowest clear local minimum from 390 to 750 nm, and its place is only rough.", "The lowest plasmon is taken as the first energy at which ε₁ rises through zero with an ε₂ under 2, or under 5 if that zero is sharp. The strongest peak of energy loss can lie far higher. Over 8 eV ε₁ often grazes zero, so the plasmon can be many eV wide, and another zero could have counted. Its energy hasn't been tested against measurement."], "values": {"unscreened_plasma_energy_of_free_electrons_eV": 3.81, "least_unscreened_plasma_energy_over_polarisations_eV": 2.02, "polarisation_of_plasmon_and_onset": "across c", "lowest_plasmon_eV": 19.91, "interband_onset_eV": null, "reflectance_percent": {"450 nm": 42, "550 nm": 50, "633 nm": 55, "650 nm": 55}, "permittivity_at_633_nm": {"ε1": -2.1, "ε2": 17}, "dip_in_reflectance": {"wavelength_nm": 400, "reflectance_percent": 36}, "interband_ε2": {"0.5 eV": 64, "0.75 eV": 42, "1 eV": 38, "1.25 eV": 27, "1.5 eV": 21, "2 eV": 16, "3 eV": 11, "5 eV": 11}, "plasmonic_quality_−ε1/ε2_at_633_nm": 0.13, "colour_CIELAB": {"L*": 76, "a*": 2, "b*": 9, "C*": 10}, "sunlight_absorbed_by_an_opaque_piece_percent": 45, "daylight_through_a_10_nm_film_percent": 33, "width_of_hyperbolic_range_eV": 0.0, "absorption_of_a_small_sphere_in_water_um2_per_um3": {"400 to 700 nm": 18, "700 to 1350 nm": 5.3}, "mean_interband_ε2_from_800_to_2500_nm": 36}, "structure": {"cell": {"a": 3.423, "c": 13.058}, "sites": [["Hf", "2g", 0, 0, 0.3574], ["Hf", "2h", "1/3", "2/3", 0.1714], ["C", "2i", "2/3", "1/3", 0.2631], ["Sb", "1a", 0, 0, 0], ["As", "1d", "1/3", "2/3", 0.5]], "relaxed_in": "r²SCAN", "starting_structure": "a calculated one from the Open Quantum Materials Database"}, "ground_state": {"method": "r²SCAN", "program": "dft", "energy_above_hull_meV_per_atom": 38, "magnetic_order": "none"}, "notes_on_the_results": {"notes": ["The free electrons' plasma energy is 3.81 eV (4.4 across c and 2.0 along c). The plasmon is given for light polarised across c, where the crystal conducts best. That polarisation's ε₁ first rises through zero at 2.77 eV, but with an ε₂ of 8.1 that is too damped to count as a plasmon. The lowest zero that is sharp, or has little loss, is the plasmon at 19.91 eV.", "Up to 8 eV, the mean ε₂ of the transitions between bands has a local peak of 66 at 0.5 eV. For light polarised across c, the ε₂ of the transitions between bands is already over 1 at 0.3 eV, the lowest energy that is looked at, so no onset is given. A clear window, in which it stays under 1 just above the plasmon, is looked for only where the plasmon lies under 5 eV.", "At 633 nm, by axis, ε is −7.3 + 18i across c and 8.2 + 15i along c. Depending on the polarisation, it reflects 61% across c and 43% along c, a contrast of 18 points.", "Between 0.5 and 5 eV, a small sphere of it in water absorbs with its most prominent peak at 2.81 eV, where its cross-section for each volume is 24 μm² per μm³ and ε is 0.39 + 7.8i for the polarisation that absorbs most. By 5 eV that cross-section has risen further, to 46. The sphere's plasmon needs ε₁ near −3.5 and a small ε₂.", "From 1.11 eV to 2.76 eV, ε₁ is negative for one polarisation and positive for another, and that is the widest of several such stretches. But to count as hyperbolic it has to be larger in size than ε₂ in both, and no such range is 0.05 eV wide. Within that stretch it comes nearest at 2.04 eV, where ε is −7.2 + 15i across c and 8.9 + 14i along c."]}, "run_times": {"this_property": ["r²SCAN single point with independent-particle optics (8 atoms, 676 k-points, 132 bands, k·p interpolation between the k-points): 1.9 min on 4 vCPUs (AMD EPYC)."]}}